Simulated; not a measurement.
{"formula": "KLi3O2", "space_group": "P2_1/c", "property": "Bader charges", "method": {"name": "r²SCAN, with Bader's analysis of the density", "program": "our DFT code", "known_error": "In our tests on over 100 crystals, our DFT code's and VASP's mean charges of an element differed by 0.01 e in the median, and by about 0.3 e at most, in perchlorates, where our DFT code's match a calculation with all the electrons."}, "notes": ["A Bader charge is not an oxidation state: in a salt it's usually smaller, and in an alloy it also counts how the atoms share the space.", "Our own script averages the atoms' charges, and gives any maximum of the density on a bond between two like atoms of a non-metal or metalloid to those atoms.", "The remaining notes are on the crystal's structure and ground state.", "The gap in r²SCAN is typically 20 to 30% too narrow, by our tests."], "structure": {"cell": {"a": 6.954, "b": 6.803, "c": 5.797, "beta": 89.73}, "sites": [["K", "4e", 0.0758, 0.1176, 0.2506], ["Li", "4e", 0.3022, 0.6271, 0.2506], ["Li", "4e", 0.4004, 0.5913, 0.6158], ["Li", "4e", 0.4018, 0.1532, 0.5599], ["O", "4e", 0.3122, 0.6442, 0.9328], ["O", "4e", 0.318, 0.1121, 0.895]], "relaxed_in": "r²SCAN", "starting_structure": "a calculated one from the Open Quantum Materials Database"}, "values": {"mean_charges_e": {"K": 0.77, "Li": 0.87, "O": -1.69}, "mean_basin_volumes_Å3": {"K": 19.8, "Li": 3.0, "O": 19.9}}, "ground_state": {"method": "r²SCAN", "program": "our DFT code", "energy_above_hull_meV_per_atom": 44, "magnetic_order": "none"}, "run_times": {"this_property": ["Our DFT code, r²SCAN single point with Bader charges (24 atoms, 144 k-points): 11 s on 16 vCPUs (Intel Xeon)."]}}